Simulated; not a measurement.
{"formula": "LaMgCu2", "space_group": "Pmmn", "property": "optical response and colour of a metal", "method": {"name": "r²SCAN", "program": "dft", "known_error": "In our tests on 21 metals, its reflectance near 633 nm missed the measured one by 4 percentage points in the median, but by 19 to 28 in copper, TiN and AuAl₂, and in an earlier test by 38 in VN."}, "notes": ["The spectrum is that of independent particles, without local fields or spin–orbit coupling. The free electrons' damping isn't calculated, but taken as 0.1 eV. The transitions between bands are smeared by 0.1 eV, and their lifetimes, which would smooth peaks and dips, are left out.", "A reflectance is a flat surface's at normal incidence, and the colour is that of its mirror reflection in daylight. They and ε are means over polarisations. The film is free-standing and has that mean ε, and the sunlight is AM1.5G. The sphere is far smaller than the wavelength, and a value for a range is a mean over photon energy.", "r²SCAN puts the filled d bands of Cu too high, so any transitions from them begin too low, in a true metal by some tenths of an eV. r²SCAN misplaces the f levels of La, so the transitions from or to them are unreliable.", "The lowest plasmon is taken as the first energy at which ε₁ rises through zero with an ε₂ under 2, or under 5 if that zero is sharp. The strongest peak of energy loss can lie far higher. Over 8 eV ε₁ often grazes zero, so the plasmon can be many eV wide, and another zero could have counted. Its energy hasn't been tested against measurement."], "caution": "The crystal's structure or ground state is in some doubt; see the notes after the results.", "structure": {"origin_choice": 2, "cell": {"a": 4.636, "b": 6.828, "c": 5.257}, "sites": [["La", "2a", 0.25, 0.25, 0.1831], ["Mg", "2b", 0.25, 0.75, 0.3087], ["Cu", "4e", 0.25, 0.0455, 0.6604]], "relaxed_in": "r²SCAN", "starting_structure": "a calculated one from the Alexandria database"}, "values": {"unscreened_plasma_energy_of_free_electrons_eV": 3.9, "least_unscreened_plasma_energy_over_polarisations_eV": 3.0, "polarisation_of_plasmon_and_onset": "along b", "lowest_plasmon_eV": 11.83, "interband_onset_eV": null, "reflectance_percent": {"450 nm": 47, "550 nm": 58, "633 nm": 57, "650 nm": 58}, "permittivity_at_633_nm": {"ε1": -5.0, "ε2": 14}, "interband_ε2": {"0.5 eV": 60, "0.75 eV": 48, "1 eV": 31, "1.25 eV": 25, "1.5 eV": 21, "2 eV": 14, "3 eV": 8.9, "5 eV": 7.6}, "plasmonic_quality_−ε1/ε2_at_633_nm": 0.35, "colour_CIELAB": {"L*": 80, "a*": -5, "b*": 8, "C*": 9}, "sunlight_absorbed_by_an_opaque_piece_percent": 38, "daylight_through_a_10_nm_film_percent": 31, "width_of_hyperbolic_range_eV": 0.0, "absorption_of_a_small_sphere_in_water_um2_per_um3": {"400 to 700 nm": 25, "700 to 1350 nm": 5.7}, "mean_interband_ε2_from_800_to_2500_nm": 36}, "ground_state": {"method": "r²SCAN", "program": "dft", "energy_above_hull_meV_per_atom": 47, "magnetic_order": "none"}, "notes_on_the_results": {"notes": ["The free electrons' plasma energy is 3.90 eV (4.1 along a, 4.4 along b and 3.0 along c). The plasmon is given for light polarised along b, where the crystal conducts best. That polarisation's ε₁ first rises through zero at 4.66 eV, but with an ε₂ of 5.3 that is too damped to count as a plasmon. The lowest zero that is sharp, or has little loss, is the plasmon at 11.83 eV.", "Up to 8 eV, the mean ε₂ of the transitions between bands has a local peak of 7.7 at 5.0 eV. For light polarised along b, the ε₂ of the transitions between bands is already over 1 at 0.3 eV, the lowest energy that is looked at, so no onset is given. A clear window, in which it stays under 1 just above the plasmon, is looked for only where the plasmon lies under 5 eV.", "At 633 nm, depending on the polarisation, it reflects 54% along a, 57% along b and 59% along c, a contrast of 5 points.", "The absorption of a small sphere of it in water has no strong, clear peak between 0.5 and 5 eV, but rises to 63 μm² per μm³ by 5 eV. The sphere's plasmon needs ε₁ near −3.5 and a small ε₂.", "From 3.74 eV to 4.97 eV, ε₁ is negative for one polarisation and positive for another, and that is the widest of several such stretches. But to count as hyperbolic it has to be larger in size than ε₂ in both, and no such range is 0.05 eV wide. Within that stretch it comes nearest at 4.24 eV, where ε is 1.3 + 6.3i along a, −0.11 + 5.7i along b and −1.9 + 6.3i along c.", "The remaining notes are on the crystal's structure and ground state.", "Another structure of this formula, one from the Materials Project in space group P6_3/mmc, lies 17 meV per atom below the crystal."]}, "run_times": {"this_property": ["r²SCAN single point with independent-particle optics (8 atoms, 360 k-points, 180-point k-mesh for the optics, 132 bands, k·p interpolation between the k-points): 2.0 min on 4 vCPUs (Intel Xeon)."]}}